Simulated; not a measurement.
{"formula": "CaYGa3O7", "space_group": "Cmm2", "property": "infrared spectrum", "method": {"name": "r²SCAN, from the harmonic vibrations at Γ and the Born charges", "program": "dft", "known_error": "In our tests of r²SCAN on 200 measured infrared and Raman lines of 41 crystals, half of the frequencies were within 1.6% and nine in ten within 7%, soft ones worst, but no intensity was compared with a measurement."}, "notes": ["By symmetry, the optical modes are 13A2, seen in Raman spectra alone; and 20A1 + 18B1 + 18B2, seen in both Raman and infrared spectra.", "Only a few kinds of bond are examined in naming a mode's motion, so it may also stretch others.", "The lines are at their harmonic, transverse frequencies, and a negative one is imaginary. Stability away from Γ wasn't calculated. Intensities are areas, averaged over directions and for a mole of the formula as it's written. A relative one has the largest as 100, and is null where symmetry forbids the line. Brackets give the direction of the field that is absorbed. Only the main shares of the kinetic energy are given.", "The remaining notes are on the crystal's structure and ground state.", "The gap in r²SCAN is typically 20 to 30% too narrow, by our tests."], "caution": "Some of these results are doubtful; see the notes after them.", "structure": {"cell": {"a": 11.045, "b": 11.114, "c": 5.171}, "sites": [["Ca", "4e", 0, 0.1597, 0], ["Y", "4d", 0.34, 0, 0.0342], ["Ga", "4c", 0.25, 0.25, 0.5185], ["Ga", "4d", 0.1468, 0, 0.4797], ["Ga", "4e", 0, 0.3559, 0.5549], ["O", "2a", 0, 0, 0.3177], ["O", "2b", 0, 0.5, 0.7343], ["O", "4d", 0.1522, 0, 0.8262], ["O", "4e", 0, 0.3708, 0.2077], ["O", "8f", 0.1248, 0.2853, 0.734], ["O", "8f", 0.2253, 0.1222, 0.3011]], "relaxed_in": "r²SCAN", "starting_structure": "a calculated one from the Materials Project"}, "values": {"infrared_active_lines": 56, "strongest_line_cm-1": null, "as_calculated_for_the_unstable_structure": {"strongest_line_cm-1": 572, "its_intensity_km_per_mol": 801, "total_intensity_km_per_mol": 7121, "highest_polar_longitudinal_frequency_cm-1": 819, "lines": [{"frequency_cm-1": -72, "symmetry": "A2", "relative_intensity": null, "raman_active": true, "kinetic_energy": "O 48%, Y 27%, Ca 25%"}, {"frequency_cm-1": 25, "symmetry": "B1 (∥ a)", "relative_intensity": 0, "raman_active": true, "kinetic_energy": "O 53%, Y 29%, Ga 18%"}, {"frequency_cm-1": 35, "symmetry": "A2", "relative_intensity": null, "raman_active": true, "kinetic_energy": "Ca 32%, Y 27%, Ga 23%"}, {"frequency_cm-1": 78, "symmetry": "B2 (∥ b)", "relative_intensity": 2, "raman_active": true, "kinetic_energy": "O 50%, Ga 36%"}, {"frequency_cm-1": 100, "symmetry": "B2 (∥ b)", "relative_intensity": 15, "raman_active": true, "kinetic_energy": "Ga 47%, O 29%, Ca 24%"}, {"frequency_cm-1": 107, "symmetry": "B1 (∥ a)", "relative_intensity": 19, "raman_active": true, "kinetic_energy": "Ga 61%, O 28%"}, {"frequency_cm-1": 108, "symmetry": "B2 (∥ b)", "relative_intensity": 5, "raman_active": true, "kinetic_energy": "Y 49%, O 36%"}, {"frequency_cm-1": 127, "symmetry": "B1 (∥ a)", "relative_intensity": 24, "raman_active": true, "kinetic_energy": "Ca 44%, Ga 29%, Y 16%"}, {"frequency_cm-1": 129, "symmetry": "A1 (∥ c)", "relative_intensity": 0, "raman_active": true, "kinetic_energy": "Ca 46%, Y 33%, O 16%"}, {"frequency_cm-1": 131, "symmetry": "B2 (∥ b)", "relative_intensity": 20, "raman_active": true, "kinetic_energy": "Ca 58%, Ga 23%"}, {"frequency_cm-1": 144, "symmetry": "A2", "relative_intensity": null, "raman_active": true, "kinetic_energy": "Ga 35%, O 27%, Y 21%"}, {"frequency_cm-1": 147, "symmetry": "B1 (∥ a)", "relative_intensity": 2, "raman_active": true, "kinetic_energy": "O 48%, Ga 37%, Y 15%"}, {"frequency_cm-1": 150, "symmetry": "A1 (∥ c)", "relative_intensity": 0, "raman_active": true, "kinetic_energy": "Ga 47%, O 31%"}, {"frequency_cm-1": 156, "symmetry": "B1 (∥ a)", "relative_intensity": 1, "raman_active": true, "kinetic_energy": "Y 43%, Ca 31%, Ga 19%"}, {"frequency_cm-1": 161, "symmetry": "A2", "relative_intensity": null, "raman_active": true, "kinetic_energy": "Ga 68%, O 27%"}, {"frequency_cm-1": 162, "symmetry": "A1 (∥ c)", "relative_intensity": 8, "raman_active": true, "kinetic_energy": "Ga 66%, O 23%"}, {"frequency_cm-1": 167, "symmetry": "B2 (∥ b)", "relative_intensity": 0, "raman_active": true, "kinetic_energy": "Ga 52%, O 39%"}, {"frequency_cm-1": 178, "symmetry": "A2", "relative_intensity": null, "raman_active": true, "kinetic_energy": "Ga 63%, O 21%"}, {"frequency_cm-1": 181, "symmetry": "A1 (∥ c)", "relative_intensity": 2, "raman_active": true, "kinetic_energy": "Ga 49%, O 26%, Y 15%"}, {"frequency_cm-1": 195, "symmetry": "A1 (∥ c)", "relative_intensity": 17, "raman_active": true, "kinetic_energy": "O 30%, Ca 29%, Y 27%"}, {"frequency_cm-1": 204, "symmetry": "B2 (∥ b)", "relative_intensity": 4, "raman_active": true, "kinetic_energy": "O 59%, Ga 31%"}, {"frequency_cm-1": 210, "symmetry": "B1 (∥ a)", "relative_intensity": 1, "raman_active": true, "kinetic_energy": "Y 41%, O 36%, Ga 23%"}, {"frequency_cm-1": 220, "symmetry": "A2", "relative_intensity": null, "raman_active": true, "kinetic_energy": "O 69%, Ga 21%"}, {"frequency_cm-1": 221, "symmetry": "B2 (∥ b)", "relative_intensity": 21, "raman_active": true, "kinetic_energy": "O 47%, Ga 43%"}, {"frequency_cm-1": 224, "symmetry": "A1 (∥ c)", "relative_intensity": 0, "raman_active": true, "kinetic_energy": "Ga 50%, O 33%, Y 15%"}, {"frequency_cm-1": 226, "symmetry": "B1 (∥ a)", "relative_intensity": 3, "raman_active": true, "kinetic_energy": "Ga 60%, O 25%, Y 15%"}, {"frequency_cm-1": 232, "symmetry": "B2 (∥ b)", "relative_intensity": 11, "raman_active": true, "kinetic_energy": "Ga 52%, O 42%"}, {"frequency_cm-1": 236, "symmetry": "A1 (∥ c)", "relative_intensity": 5, "raman_active": true, "kinetic_energy": "Ga 35%, Y 33%, O 27%"}, {"frequency_cm-1": 237, "symmetry": "A2", "relative_intensity": null, "raman_active": true, "kinetic_energy": "O 84%"}, {"frequency_cm-1": 246, "symmetry": "A1 (∥ c)", "relative_intensity": 18, "raman_active": true, "kinetic_energy": "Ca 38%, O 35%, Ga 16%"}, {"frequency_cm-1": 247, "symmetry": "B2 (∥ b)", "relative_intensity": 2, "raman_active": true, "kinetic_energy": "Ca 54%, O 34%"}, {"frequency_cm-1": 252, "symmetry": "B1 (∥ a)", "relative_intensity": 92, "raman_active": true, "kinetic_energy": "O 74%, Ga 20%"}, {"frequency_cm-1": 259, "symmetry": "B1 (∥ a)", "relative_intensity": 14, "raman_active": true, "kinetic_energy": "O 49%, Ga 45%"}, {"frequency_cm-1": 267, "symmetry": "A1 (∥ c)", "relative_intensity": 3, "raman_active": true, "kinetic_energy": "O 45%, Ga 26%, Ca 21%"}, {"frequency_cm-1": 268, "symmetry": "B2 (∥ b)", "relative_intensity": 68, "raman_active": true, "kinetic_energy": "O 68%, Ga 25%"}, {"frequency_cm-1": 282, "symmetry": "B1 (∥ a)", "relative_intensity": 4, "raman_active": true, "kinetic_energy": "O 57%, Ga 37%"}, {"frequency_cm-1": 304, "symmetry": "A2", "relative_intensity": null, "raman_active": true, "kinetic_energy": "O 75%, Ga 17%"}, {"frequency_cm-1": 309, "symmetry": "A1 (∥ c)", "relative_intensity": 14, "raman_active": true, "kinetic_energy": "O 65%"}, {"frequency_cm-1": 314, "symmetry": "B2 (∥ b)", "relative_intensity": 8, "raman_active": true, "kinetic_energy": "O 59%, Ga 24%"}, {"frequency_cm-1": 314, "symmetry": "A2", "relative_intensity": null, "raman_active": true, "kinetic_energy": "O 79%"}, {"frequency_cm-1": 326, "symmetry": "B1 (∥ a)", "relative_intensity": 22, "raman_active": true, "kinetic_energy": "O 81%"}, {"frequency_cm-1": 345, "symmetry": "A1 (∥ c)", "relative_intensity": 0, "raman_active": true, "kinetic_energy": "O 79%"}, {"frequency_cm-1": 393, "symmetry": "B2 (∥ b)", "relative_intensity": 4, "raman_active": true, "kinetic_energy": "O 75%, Ga 24%"}, {"frequency_cm-1": 419, "symmetry": "A1 (∥ c)", "relative_intensity": 1, "raman_active": true, "kinetic_energy": "O 82%"}, {"frequency_cm-1": 426, "symmetry": "B1 (∥ a)", "relative_intensity": 18, "raman_active": true, "kinetic_energy": "O 87%"}, {"frequency_cm-1": 498, "symmetry": "A1 (∥ c)", "relative_intensity": 3, "raman_active": true, "kinetic_energy": "O 77%, Ga 23%", "motion": "stretches Ga–O"}, {"frequency_cm-1": 507, "symmetry": "A1 (∥ c)", "relative_intensity": 47, "raman_active": true, "kinetic_energy": "O 79%, Ga 21%", "motion": "stretches Ga–O"}, {"frequency_cm-1": 524, "symmetry": "B2 (∥ b)", "relative_intensity": 0, "raman_active": true, "kinetic_energy": "O 84%, Ga 16%", "motion": "stretches Ga–O"}, {"frequency_cm-1": 531, "symmetry": "A2", "relative_intensity": null, "raman_active": true, "kinetic_energy": "O 84%, Ga 16%", "motion": "stretches Ga–O"}, {"frequency_cm-1": 533, "symmetry": "B1 (∥ a)", "relative_intensity": 5, "raman_active": true, "kinetic_energy": "O 80%, Ga 20%", "motion": "stretches Ga–O"}, {"frequency_cm-1": 540, "symmetry": "A2", "relative_intensity": null, "raman_active": true, "kinetic_energy": "O 84%, Ga 16%", "motion": "stretches Ga–O"}, {"frequency_cm-1": 548, "symmetry": "B2 (∥ b)", "relative_intensity": 17, "raman_active": true, "kinetic_energy": "O 79%, Ga 21%", "motion": "stretches Ga–O"}, {"frequency_cm-1": 553, "symmetry": "B1 (∥ a)", "relative_intensity": 11, "raman_active": true, "kinetic_energy": "O 78%, Ga 22%", "motion": "stretches Ga–O"}, {"frequency_cm-1": 560, "symmetry": "A1 (∥ c)", "relative_intensity": 0, "raman_active": true, "kinetic_energy": "O 84%, Ga 16%", "motion": "stretches Ga–O"}, {"frequency_cm-1": 572, "symmetry": "A1 (∥ c)", "relative_intensity": 100, "raman_active": true, "kinetic_energy": "O 74%, Ga 26%", "motion": "stretches Ga–O"}, {"frequency_cm-1": 638, "symmetry": "B2 (∥ b)", "relative_intensity": 64, "raman_active": true, "kinetic_energy": "O 88%", "motion": "stretches Ga–O"}, {"frequency_cm-1": 658, "symmetry": "B2 (∥ b)", "relative_intensity": 0, "raman_active": true, "kinetic_energy": "O 89%", "motion": "stretches Ga–O"}, {"frequency_cm-1": 671, "symmetry": "B1 (∥ a)", "relative_intensity": 84, "raman_active": true, "kinetic_energy": "O 88%", "motion": "stretches Ga–O"}, {"frequency_cm-1": 672, "symmetry": "A1 (∥ c)", "relative_intensity": 49, "raman_active": true, "kinetic_energy": "O 91%", "motion": "stretches Ga–O"}, {"frequency_cm-1": 677, "symmetry": "B1 (∥ a)", "relative_intensity": 2, "raman_active": true, "kinetic_energy": "O 89%", "motion": "stretches Ga–O"}, {"frequency_cm-1": 684, "symmetry": "B2 (∥ b)", "relative_intensity": 42, "raman_active": true, "kinetic_energy": "O 91%", "motion": "stretches Ga–O"}, {"frequency_cm-1": 690, "symmetry": "A2", "relative_intensity": null, "raman_active": true, "kinetic_energy": "O 90%", "motion": "stretches Ga–O"}, {"frequency_cm-1": 691, "symmetry": "A1 (∥ c)", "relative_intensity": 14, "raman_active": true, "kinetic_energy": "O 92%", "motion": "stretches Ga–O"}, {"frequency_cm-1": 707, "symmetry": "B1 (∥ a)", "relative_intensity": 3, "raman_active": true, "kinetic_energy": "O 92%", "motion": "stretches Ga–O"}, {"frequency_cm-1": 761, "symmetry": "A1 (∥ c)", "relative_intensity": 4, "raman_active": true, "kinetic_energy": "O 92%", "motion": "stretches Ga–O"}, {"frequency_cm-1": 763, "symmetry": "A2", "relative_intensity": null, "raman_active": true, "kinetic_energy": "O 94%", "motion": "stretches Ga–O"}, {"frequency_cm-1": 790, "symmetry": "A1 (∥ c)", "relative_intensity": 0, "raman_active": true, "kinetic_energy": "O 95%", "motion": "stretches Ga–O"}, {"frequency_cm-1": 797, "symmetry": "B2 (∥ b)", "relative_intensity": 0, "raman_active": true, "kinetic_energy": "O 92%", "motion": "stretches Ga–O"}, {"frequency_cm-1": 807, "symmetry": "B1 (∥ a)", "relative_intensity": 12, "raman_active": true, "kinetic_energy": "O 92%", "motion": "stretches Ga–O"}]}}, "ground_state": {"method": "r²SCAN", "program": "dft", "energy_above_hull_meV_per_atom": 57, "magnetic_order": "none"}, "notes_on_the_results": {"notes": ["The second strongest line, at 252 cm⁻¹, is 92% as strong as the strongest, so a small error could make them change places. No line or strength counts as a value, since the structure is unstable.", "The Born charges, as means over directions and each element's atoms, are 2.49 for Ca, 3.78 for Y, 2.59 for Ga and −2.01 for O. A line's dipole needn't follow from the mean Born charges, since their principal values run from −2.66 to −1.48 for O.", "An imaginary frequency means that in r²SCAN the crystal would distort along that vibration. Moving the atoms along the vibration at 72i cm⁻¹ would lower the space group to P2."]}, "run_times": {"this_property": ["r²SCAN DFPT Γ-point phonons, permittivity and Born charges with their ground state (24 atoms, 24 k-points, further k-points of its own for the field's response): 2.4 min on 16 vCPUs (Intel Xeon)."]}}